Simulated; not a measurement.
{"subject": "A step of wet etching: the Si–O bond of Si(CH₃)(OH)₂–OH, attacked in water by HF, with 3 further water molecules", "context": "The cluster is a free molecule that stands for one site of a low-k organosilicate, with no lattice to hold it. The etchant is met in dilute HF. Clusters and etchants are crossed systematically, so this needn't be a workable etch, and one step's rate isn't a film's etch rate.", "cluster_smiles": "C[Si:1](O)(O)[OH:2]", "etchant_smiles": "[FH:3]", "numbered_atoms": "1 is the centre, 2 leaves it, and 3 or an atom like it attacks. Protons on N, O, S and halogens are free to move, so the names are of the starting forms.", "total_charge": 0, "method": {"search": "A learned potential (OrbMol-v2), with a correction for the solvent that we fitted to DFT, searched at random for the complexes, intermediates and saddles, with protons passing directly or by way of the other molecules. It kept only paths on which the named etchant breaks the named bond, though a water may bind the centre too, and which leave the cluster's other bonds whole. So an attack by another of the molecules, on another bond or on a capping group may be faster. Most of that search ran on a quicker network that we taught to copy the potential, which then refined the lowest. All structures are closed shells, so no path by way of radicals, or of the solid's own electrons and holes, was searched.", "structures_and_vibrations": "B3LYP-D4 in PySCF, in a C-PCM continuum of water with SMD's radii (but at least 2 Å for metals), then converged the lowest candidates, followed each saddle downhill to both its ends by relaxations in short steps, and gave the vibrations, by differences of its forces. Its basis is def2-SVP on H to F, and def2-TZVP on heavier atoms without the main groups' f functions, with diffuse functions on N, chalcogens and halogens. Every structure, vibration and energy here is from DFT or beyond. ", "energies": "Final energies are single points by PySCF, in the def2-TZVPD basis with density fitting, in SMD's continuum of water at 25 °C, with SMD18's radii for Br and I and at least 2 Å for each metal. Elements past Kr have def2's scalar-relativistic core potentials, and there is no other relativity, no spin–orbit coupling and no counterpoise correction. The second continuum is C-PCM, with 1.2 times the van der Waals radii (1.32 Å for H, and at least 2.4 Å for metals) and no surface tensions. The values in a vacuum are on the same structures. There most ions with two or more negative charges don't bind their last electrons, which only the basis holds in. CCSD(T) is a composite estimate of its basis limit in a vacuum, with ωB97M-V's solvation energy added: Hartree–Fock in quadruple zeta, MP2's correlation extrapolated from triple and quadruple zeta (both by PySCF), and Psi4's DLPNO-CCSD(T) less its local MP2 in triple zeta, with its normal cut-offs, but for a tight one on pairs and looser ones on triples. The bases are jun-cc-pV(n+d)Z for H, B to F and Al to Cl, cc-pwCVnZ for the d block, and aug-cc-pwCVnZ less its highest diffuse shell for the heavier p block, with core potentials from Cu on. The d block's outer cores and the heavier p block's d shells are correlated, and other cores are frozen. On 14 small reactions of ours, the local approximation was 0.014 eV (0.6% of their mean size) from canonical CCSD(T) on average, and at most 0.04 eV (3%), and bound every complex a little too weakly.", "charges_and_bond_orders": "Charges, Wiberg's bond orders (both in intrinsic atomic orbitals) and frontier levels are ωB97M-V's in SMD. Atoms are numbered by their lines in that point's own structure, and angles are in degrees.", "free_energies": "A free energy adds to each method's energy the zero-point and thermal terms of a rigid rotor and harmonic oscillator, with Grimme's free-rotor entropy for soft modes, at 1 mol/L. Each state is the lowest arrangement that was found for it, with no symmetry number or entropy of conformers, so values are for one bond. Changes of conformer and of hydrogen bonds, the moves of protons away from an intermediate's centre or within the reactants' and products' complexes, and a metal's uptake of water are all taken to be fast.", "barriers_and_rates": "The barrier is the largest rise in free energy along the path, from the separate reactants, their complex, or any intermediate that is reached before that rise's top. B3LYP-D4, with estimated thermal terms, judges which minima off the path are so reached. But where such a minimum seemed deep enough to raise the barrier, and its way in lay within about 30 kJ/mol of that top, ωB97M-V at 25 °C settles it for all methods. Every method's barrier is along the path that is lowest by ωB97M-V, which needn't be its own lowest. Rates are Eyring's, with no tunnelling or recrossing. The continuum is that of pure water at 25 °C at every temperature, which is a rough stand-in for a hot or concentrated bath, and its own entropy is counted in the energy. Bringing molecules together costs a gas's entropy here, so a barrier from the separate reactants probably grows too fast with temperature, by roughly 15 kJ/mol in 100 K, and these rates give no reliable activation energy."}, "known_errors": "These calculations missed their check against measurements, in every method. On 31 measured rates of molecules in water, ωB97M-V's barriers are 13 kJ/mol (17%) off on average, which is over a hundredfold in rate. It orders 49 of 53 clearly different pairs of molecules' rates rightly, but its differences are about as far off as the measured ones are large. Against 19 etch rates of Si, Ge and their compounds, each taken as one site's barrier, it's 27 kJ/mol (30%) off, and orders only 16 of 21 clear pairs rightly, so it doesn't predict selectivities. Its 22 activation energies are 30 kJ/mol (51%) too low on average. No molecule tested an oxidation, fluoride's attack on Si, or any bond of Si or Ge but Si–O, and nothing tested HfO₂, ZrO₂, a low-k film or any III–V compound but AlN. For Si–O bonds, ωB97M-V's barriers are 13 kJ/mol (19%) too high on average for four methylsiloxanes with H₃O⁺ and OH⁻, but 30 (30%) too low against six etch rates of silica. In our own tests, three new searches in place of the one, with an earlier and less thorough way of following them up, moved 102 barriers by 4 kJ/mol (6%) on average, 13 of them by over 10, and by at most 26. Converging and vibrating the structures again in a triple-zeta basis on every atom moved 21 smaller cases' barriers by 1.2 kJ/mol (1.4%) on average, and by at most 4. The forces leave out the grid's response. Adding it, on a finer grid, moved 34 structures' free energies by 0.3 kJ/mol on average (0.4% of a typical barrier), and by at most 3.", "separate_reactants": {"about": "The zero of every level is the cluster alone at 1 mol/L, and the etchant together with its waters at 1 mol/L, each in the continuum.", "cluster": {"centre": "Si2", "centre's_charge": 1.86, "centre's_neighbours": [{"atoms": "Si2–O5", "group": "OH, which leaves", "length_ang": 1.651, "bond_order": 0.75, "charge": -0.92, "hydrogen_bonds_accepted": 0}, {"atoms": "Si2–C1", "group": "CH₃", "length_ang": 1.842, "bond_order": 0.79, "charge": -0.95, "angle_from_the_leaving_atom": 106}, {"atoms": "Si2–O3", "group": "OH", "length_ang": 1.65, "bond_order": 0.74, "charge": -0.92, "hydrogen_bonds_accepted": 0, "angle_from_the_leaving_atom": 111}, {"atoms": "Si2–O4", "group": "OH", "length_ang": 1.65, "bond_order": 0.74, "charge": -0.92, "hydrogen_bonds_accepted": 0, "angle_from_the_leaving_atom": 111}], "highest_filled_eV": -11.13, "lowest_empty_eV": 0.699}, "etchant_with_its_waters": {"molecules": "HF + 3 H₂O", "highest_filled_eV": -11.694}}, "mechanism": "associative: the centre takes a new group, and the bond breaks afterwards", "lowest_path_found": [{"point": "the reactants' complex", "molecules": "SiCH₆O₃ + HF + 3 H₂O", "free_energy_at_25_C_kJ_per_mol": {"ωB97M-V": 18.7, "PBE0-D3(BJ)": 13.3, "r²SCAN-D4": 12.2, "LC-ωPBE-D3(BJ)": 18.5, "CCSD(T)": 21.9, "ωB97M-V in C-PCM": 17.8}, "energy_without_thermal_terms_by_ωB97M-V_kJ_per_mol": -35.0, "centre": "Si2", "centre's_charge": 1.84, "centre's_neighbours": [{"atoms": "Si2–O5", "group": "OH, which leaves", "length_ang": 1.67, "bond_order": 0.69, "charge": -0.89, "hydrogen_bonds_accepted": 1}, {"atoms": "Si2–C1", "group": "CH₃", "length_ang": 1.842, "bond_order": 0.81, "charge": -0.94, "angle_from_the_leaving_atom": 111}, {"atoms": "Si2–O3", "group": "OH", "length_ang": 1.641, "bond_order": 0.78, "charge": -0.94, "hydrogen_bonds_accepted": 0, "angle_from_the_leaving_atom": 110}, {"atoms": "Si2–O4", "group": "OH", "length_ang": 1.637, "bond_order": 0.77, "charge": -0.94, "hydrogen_bonds_accepted": 0, "angle_from_the_leaving_atom": 105}]}, {"point": "saddle 1", "what": "Between the two ends of its descents, Si2–F6 forms and H20 moves from F6 to O8.", "unstable_mode_per_cm": "227i", "that_mode_mostly_changes": ["Si2–F6", "F6–H20", "O8–H20"], "free_energy_at_25_C_kJ_per_mol": {"ωB97M-V": 73.7, "PBE0-D3(BJ)": 74.7, "r²SCAN-D4": 66.8, "LC-ωPBE-D3(BJ)": 78.4, "CCSD(T)": 81.1, "ωB97M-V in C-PCM": 76.1}, "energy_without_thermal_terms_by_ωB97M-V_kJ_per_mol": 14.1, "centre": "Si2", "centre's_charge": 1.82, "centre's_neighbours": [{"atoms": "Si2–O5", "group": "OH, which leaves", "length_ang": 1.676, "bond_order": 0.7, "charge": -0.87, "hydrogen_bonds_accepted": 1}, {"atoms": "Si2–C1", "group": "CH₃", "length_ang": 1.858, "bond_order": 0.8, "charge": -0.93, "angle_from_the_leaving_atom": 120}, {"atoms": "Si2–O3", "group": "OH", "length_ang": 1.702, "bond_order": 0.66, "charge": -0.95, "hydrogen_bonds_accepted": 0, "angle_from_the_leaving_atom": 96}, {"atoms": "Si2–O4", "group": "OH", "length_ang": 1.68, "bond_order": 0.69, "charge": -0.88, "hydrogen_bonds_accepted": 1, "angle_from_the_leaving_atom": 114}, {"atoms": "Si2–F6", "group": "F", "length_ang": 2.217, "bond_order": 0.2, "charge": -0.61, "hydrogen_bonds_accepted": 1, "angle_from_the_leaving_atom": 80}], "other_changing_bonds": [{"atoms": "F6–H20", "length_ang": 1.21, "bond_order": 0.35}, {"atoms": "O8–H20", "length_ang": 1.145, "bond_order": 0.48}]}, {"point": "intermediate 1", "what": "an adduct", "molecules": "SiCH₆O₃F⁻ + H₃O⁺ + 2 H₂O", "free_energy_at_25_C_kJ_per_mol": {"ωB97M-V": 67.6, "PBE0-D3(BJ)": 66.7, "r²SCAN-D4": 58.2, "LC-ωPBE-D3(BJ)": 70.8, "CCSD(T)": 73.6, "ωB97M-V in C-PCM": 69.8}, "energy_without_thermal_terms_by_ωB97M-V_kJ_per_mol": -4.0, "centre": "Si2", "centre's_charge": 1.82, "centre's_neighbours": [{"atoms": "Si2–O5", "group": "OH, which leaves", "length_ang": 1.772, "bond_order": 0.54, "charge": -0.91, "hydrogen_bonds_accepted": 1}, {"atoms": "Si2–C1", "group": "CH₃", "length_ang": 1.876, "bond_order": 0.77, "charge": -0.92, "angle_from_the_leaving_atom": 96}, {"atoms": "Si2–O3", "group": "OH", "length_ang": 1.705, "bond_order": 0.66, "charge": -0.88, "hydrogen_bonds_accepted": 1, "angle_from_the_leaving_atom": 91}, {"atoms": "Si2–O4", "group": "OH", "length_ang": 1.72, "bond_order": 0.64, "charge": -0.85, "hydrogen_bonds_accepted": 1, "angle_from_the_leaving_atom": 87}, {"atoms": "Si2–F6", "group": "F", "length_ang": 1.78, "bond_order": 0.45, "charge": -0.68, "hydrogen_bonds_accepted": 0, "angle_from_the_leaving_atom": 172}]}, {"point": "saddle 2", "what": "Between the two ends of its descents, H18 moves from O7 to O4 and H20 moves from O8 to O7.", "unstable_mode_per_cm": "666i", "that_mode_mostly_changes": ["O8–H20", "O7–H20"], "free_energy_at_25_C_kJ_per_mol": {"ωB97M-V": 65.9, "PBE0-D3(BJ)": 62.2, "r²SCAN-D4": 52.4, "LC-ωPBE-D3(BJ)": 67.0, "CCSD(T)": 73.6, "ωB97M-V in C-PCM": 68.3}, "energy_without_thermal_terms_by_ωB97M-V_kJ_per_mol": 3.0, "note": "By ωB97M-V, with the thermal terms, it lies under a neighbouring minimum, and so is no barrier from that side.", "centre": "Si2", "centre's_charge": 1.82, "centre's_neighbours": [{"atoms": "Si2–O5", "group": "OH, which leaves", "length_ang": 1.702, "bond_order": 0.67, "charge": -0.89, "hydrogen_bonds_accepted": 1}, {"atoms": "Si2–C1", "group": "CH₃", "length_ang": 1.876, "bond_order": 0.77, "charge": -0.92, "angle_from_the_leaving_atom": 119}, {"atoms": "Si2–O3", "group": "OH", "length_ang": 1.708, "bond_order": 0.66, "charge": -0.88, "hydrogen_bonds_accepted": 1, "angle_from_the_leaving_atom": 118}, {"atoms": "Si2–O4", "group": "OH", "length_ang": 1.793, "bond_order": 0.52, "charge": -0.87, "hydrogen_bonds_accepted": 1, "angle_from_the_leaving_atom": 91}, {"atoms": "Si2–F6", "group": "F", "length_ang": 1.775, "bond_order": 0.45, "charge": -0.68, "hydrogen_bonds_accepted": 0, "angle_from_the_leaving_atom": 89}], "other_changing_bonds": [{"atoms": "O4–H18", "length_ang": 1.469, "bond_order": 0.22}, {"atoms": "O7–H18", "length_ang": 1.049, "bond_order": 0.61}, {"atoms": "O7–H20", "length_ang": 1.193, "bond_order": 0.44}, {"atoms": "O8–H20", "length_ang": 1.229, "bond_order": 0.4}]}, {"point": "intermediate 2", "what": "an adduct", "molecules": "SiCH₇O₃F + 3 H₂O", "free_energy_at_25_C_kJ_per_mol": {"ωB97M-V": 30.6, "PBE0-D3(BJ)": 34.8, "r²SCAN-D4": 29.6, "LC-ωPBE-D3(BJ)": 36.6, "CCSD(T)": 32.5, "ωB97M-V in C-PCM": 30.1}, "energy_without_thermal_terms_by_ωB97M-V_kJ_per_mol": -34.6, "note": "It's the same molecule as intermediate 3, but for its conformer and any protons away from the centre, with a like group named as the one that leaves. So no saddle need be crossed between them.", "centre": "Si2", "centre's_charge": 1.84, "centre's_neighbours": [{"atoms": "Si2–O5", "group": "OH, which leaves", "length_ang": 1.679, "bond_order": 0.7, "charge": -0.88, "hydrogen_bonds_accepted": 1}, {"atoms": "Si2–C1", "group": "CH₃", "length_ang": 1.862, "bond_order": 0.79, "charge": -0.93, "angle_from_the_leaving_atom": 121}, {"atoms": "Si2–O3", "group": "OH", "length_ang": 1.681, "bond_order": 0.7, "charge": -0.88, "hydrogen_bonds_accepted": 1, "angle_from_the_leaving_atom": 118}, {"atoms": "Si2–O4", "group": "OH₂", "length_ang": 1.984, "bond_order": 0.34, "charge": -0.71, "hydrogen_bonds_accepted": 0, "angle_from_the_leaving_atom": 83}, {"atoms": "Si2–F6", "group": "F", "length_ang": 1.709, "bond_order": 0.51, "charge": -0.65, "hydrogen_bonds_accepted": 0, "angle_from_the_leaving_atom": 93}]}, {"point": "intermediate 3", "what": "an adduct", "molecules": "SiCH₇O₃F + 3 H₂O", "free_energy_at_25_C_kJ_per_mol": {"ωB97M-V": 27.8, "PBE0-D3(BJ)": 34.7, "r²SCAN-D4": 28.5, "LC-ωPBE-D3(BJ)": 35.5, "CCSD(T)": 29.0, "ωB97M-V in C-PCM": 28.2}, "energy_without_thermal_terms_by_ωB97M-V_kJ_per_mol": -37.2, "note": "It's the same molecule as intermediate 2, but for its conformer and any protons away from the centre, with a like group named as the one that leaves. So no saddle need be crossed between them.", "centre": "Si2", "centre's_charge": 1.84, "centre's_neighbours": [{"atoms": "Si2–O5", "group": "OH₂, which leaves", "length_ang": 2.041, "bond_order": 0.32, "charge": -0.73, "hydrogen_bonds_accepted": 0}, {"atoms": "Si2–C1", "group": "CH₃", "length_ang": 1.862, "bond_order": 0.78, "charge": -0.94, "angle_from_the_leaving_atom": 87}, {"atoms": "Si2–O3", "group": "OH", "length_ang": 1.667, "bond_order": 0.73, "charge": -0.92, "hydrogen_bonds_accepted": 0, "angle_from_the_leaving_atom": 86}, {"atoms": "Si2–O4", "group": "OH", "length_ang": 1.684, "bond_order": 0.69, "charge": -0.88, "hydrogen_bonds_accepted": 1, "angle_from_the_leaving_atom": 85}, {"atoms": "Si2–F6", "group": "F", "length_ang": 1.694, "bond_order": 0.52, "charge": -0.65, "hydrogen_bonds_accepted": 0, "angle_from_the_leaving_atom": 175}]}, {"point": "saddle 3", "what": "Between the two ends of its descents, Si2–O5 breaks.", "unstable_mode_per_cm": "130i", "that_mode_mostly_changes": ["Si2–O5"], "free_energy_at_25_C_kJ_per_mol": {"ωB97M-V": 24.8, "PBE0-D3(BJ)": 32.7, "r²SCAN-D4": 28.2, "LC-ωPBE-D3(BJ)": 32.3, "CCSD(T)": 26.5, "ωB97M-V in C-PCM": 24.4}, "energy_without_thermal_terms_by_ωB97M-V_kJ_per_mol": -31.0, "note": "By ωB97M-V, with the thermal terms, it lies under a neighbouring minimum, and so is no barrier from that side.", "centre": "Si2", "centre's_charge": 1.86, "centre's_neighbours": [{"atoms": "Si2–O5", "group": "OH₂, which leaves", "length_ang": 2.275, "bond_order": 0.21, "charge": -0.77, "hydrogen_bonds_accepted": 0}, {"atoms": "Si2–C1", "group": "CH₃", "length_ang": 1.852, "bond_order": 0.8, "charge": -0.94, "angle_from_the_leaving_atom": 84}, {"atoms": "Si2–O3", "group": "OH", "length_ang": 1.672, "bond_order": 0.7, "charge": -0.88, "hydrogen_bonds_accepted": 1, "angle_from_the_leaving_atom": 81}, {"atoms": "Si2–O4", "group": "OH", "length_ang": 1.654, "bond_order": 0.75, "charge": -0.91, "hydrogen_bonds_accepted": 0, "angle_from_the_leaving_atom": 82}, {"atoms": "Si2–F6", "group": "F", "length_ang": 1.668, "bond_order": 0.55, "charge": -0.63, "hydrogen_bonds_accepted": 0, "angle_from_the_leaving_atom": 174}]}, {"point": "the products' complex", "molecules": "SiCH₅O₂F + 4 H₂O", "free_energy_at_25_C_kJ_per_mol": {"ωB97M-V": -4.9, "PBE0-D3(BJ)": -6.3, "r²SCAN-D4": -7.9, "LC-ωPBE-D3(BJ)": -0.1, "CCSD(T)": -6.2, "ωB97M-V in C-PCM": -8.6}, "energy_without_thermal_terms_by_ωB97M-V_kJ_per_mol": -63.5, "centre": "Si2", "centre's_charge": 1.89, "centre's_neighbours": [{"atoms": "Si2–O5", "group": "OH₂, which leaves", "length_ang": 3.687, "bond_order": 0, "charge": -0.78, "hydrogen_bonds_accepted": 1}, {"atoms": "Si2–C1", "group": "CH₃", "length_ang": 1.836, "bond_order": 0.81, "charge": -0.95}, {"atoms": "Si2–O3", "group": "OH", "length_ang": 1.63, "bond_order": 0.8, "charge": -0.93, "hydrogen_bonds_accepted": 0}, {"atoms": "Si2–O4", "group": "OH", "length_ang": 1.639, "bond_order": 0.76, "charge": -0.92, "hydrogen_bonds_accepted": 1}, {"atoms": "Si2–F6", "group": "F", "length_ang": 1.627, "bond_order": 0.61, "charge": -0.6, "hydrogen_bonds_accepted": 0}]}], "barrier": {"at_25_C_kJ_per_mol": {"ωB97M-V": 73.7, "PBE0-D3(BJ)": 74.7, "r²SCAN-D4": 66.8, "LC-ωPBE-D3(BJ)": 78.4, "CCSD(T)": 81.1, "ωB97M-V in C-PCM": 76.1}, "range_over_the_methods_kJ_per_mol": 14.3, "that_range_as_percent_of_ωB97M-V's_barrier": 19, "by_ωB97M-V_it_runs": "from the separate reactants to saddle 1", "its_parts_by_ωB97M-V_kJ_per_mol": {"energy_in_a_vacuum": 0.3, "the_continuum": 13.9, "zero_point_energy": 8.4, "thermal_enthalpy": -2.5, "minus_T_times_entropy": 53.7}, "the_same_rise_by_the_structures'_B3LYP-D4_kJ_per_mol": 76.1}, "rates": [{"celsius": 25, "barrier_by_ωB97M-V_kJ_per_mol": 73.7, "log10_of_the_rate_per_second_with_1_mol_per_L_of_etchant": {"ωB97M-V": -0.1, "PBE0-D3(BJ)": -0.3, "r²SCAN-D4": 1.1, "LC-ωPBE-D3(BJ)": -1.0, "CCSD(T)": -1.4, "ωB97M-V in C-PCM": -0.5}, "log10_of_the_dilute_rate_constant_from_the_separate_reactants_by_ωB97M-V_L_per_mol_s": -0.1}, {"celsius": 80, "barrier_by_ωB97M-V_kJ_per_mol": 84.1, "log10_of_the_rate_per_second_with_1_mol_per_L_of_etchant": {"ωB97M-V": 0.4, "PBE0-D3(BJ)": 0.3, "r²SCAN-D4": 1.5, "LC-ωPBE-D3(BJ)": -0.3, "CCSD(T)": -0.7, "ωB97M-V in C-PCM": 0.1}}], "another_path": {"mechanism": "associative: the centre takes a new group, and the bond breaks afterwards", "points": ["the reactants' complex", {"point": "saddle 4", "what": "Between the two ends of its descents, Si2–F6 forms, H16 moves from F6 to O9, H20 moves from O8 to O4 and H22 moves from O9 to O8.", "unstable_mode_per_cm": "494i", "that_mode_mostly_changes": ["O8–H22", "O9–H22"], "free_energy_at_25_C_kJ_per_mol": {"ωB97M-V": 76.9, "PBE0-D3(BJ)": 76.7, "r²SCAN-D4": 66.7, "LC-ωPBE-D3(BJ)": 79.0, "CCSD(T)": 84.6, "ωB97M-V in C-PCM": 85.5}, "energy_without_thermal_terms_by_ωB97M-V_kJ_per_mol": 18.9, "centre": "Si2", "centre's_charge": 1.82, "centre's_neighbours": [{"atoms": "Si2–O5", "group": "OH, which leaves", "length_ang": 1.756, "bond_order": 0.57, "charge": -0.92, "hydrogen_bonds_accepted": 1}, {"atoms": "Si2–C1", "group": "CH₃", "length_ang": 1.874, "bond_order": 0.76, "charge": -0.94, "angle_from_the_leaving_atom": 99}, {"atoms": "Si2–O3", "group": "OH", "length_ang": 1.683, "bond_order": 0.71, "charge": -0.92, "hydrogen_bonds_accepted": 0, "angle_from_the_leaving_atom": 92}, {"atoms": "Si2–O4", "group": "OH", "length_ang": 1.702, "bond_order": 0.66, "charge": -0.87, "hydrogen_bonds_accepted": 1, "angle_from_the_leaving_atom": 91}, {"atoms": "Si2–F6", "group": "F", "length_ang": 1.877, "bond_order": 0.36, "charge": -0.63, "hydrogen_bonds_accepted": 1, "angle_from_the_leaving_atom": 173}], "other_changing_bonds": [{"atoms": "O4–H20", "length_ang": 1.584, "bond_order": 0.16}, {"atoms": "F6–H16", "length_ang": 1.51, "bond_order": 0.15}, {"atoms": "O8–H22", "length_ang": 1.24, "bond_order": 0.39}, {"atoms": "O9–H22", "length_ang": 1.181, "bond_order": 0.44}]}, "intermediate 2", "intermediate 3", "saddle 3", "the products' complex"], "barrier_at_25_C_kJ_per_mol": {"ωB97M-V": 76.9, "PBE0-D3(BJ)": 76.7, "r²SCAN-D4": 66.7, "LC-ωPBE-D3(BJ)": 79.0, "CCSD(T)": 84.6, "ωB97M-V in C-PCM": 85.5}}, "net_reaction": {"about": "That bond's reaction with the neutral reagent, between separate molecules in the continuum with no explicit water, each at 1 mol/L but for water, which is pure. Against eight measured equilibria, ωB97M-V's net reactions are 28 kJ/mol (109%) too favourable for the four in which HF replaces a borate's OH, and 6 (47%) off on average for the rest. Against the NBS tables (Wagman et al., J. Phys. Chem. Ref. Data 11, Suppl. 2, 1982), ωB97M-V in SMD hydrates a lone HF 14 kJ/mol (43%) too weakly, and a water 4 kJ/mol (16%) too strongly, which by itself makes the side with HF too high.", "smiles": "C[Si](O)(O)O + F >> C[Si](O)(O)F + O", "free_energy_at_25_C_kJ_per_mol": {"ωB97M-V": -39.5, "PBE0-D3(BJ)": -37.8, "r²SCAN-D4": -40.9, "LC-ωPBE-D3(BJ)": -38.6, "CCSD(T)": -39.3, "ωB97M-V in C-PCM": -36.9}, "energy_without_thermal_terms_by_ωB97M-V_kJ_per_mol": -47.2}, "other_saddles_or_held_points": {"about": "These are the structures' own B3LYP-D4 energies, with no thermal terms, above the reactants' complex. None is on the paths above.", "list": [{"between": ["intermediate 3", "intermediate 1"], "is_a_saddle": true, "energy_kJ_per_mol": 51.2, "changing_bonds_ang": ["O–H 1.46", "O–H 1.23", "O–H 1.19", "O–H 1.05"]}, {"between": ["the products' complex", "intermediate 1"], "is_a_saddle": true, "energy_kJ_per_mol": 51.6, "changing_bonds_ang": ["O–H 1.48", "O–H 1.22", "O–H 1.20", "O–H 1.05"]}, {"between": ["the reactants' complex", "intermediate 3"], "is_a_saddle": true, "energy_kJ_per_mol": 71.3, "changing_bonds_ang": ["Si–F 1.89", "O–H 1.59", "F–H 1.50", "O–H 1.25", "O–H 1.18"]}]}, "starts_in_the_search": 9025, "series": ["Si–OH, with OH or CH₃ on the centre, in which what changes is the number of CH₃ groups on the centre", "Si(CH₃)(OH)₂–OH with each etchant"], "structures_ang": {"the separate cluster": ["C -1.303 -0.130 0.599", "Si 0.368 -0.042 -0.171", "O 1.531 -0.867 0.659", "O 0.465 -0.794 -1.636", "O 0.737 1.563 -0.290", "H -1.301 0.343 1.595", "H -1.620 -1.178 0.714", "H -2.048 0.391 -0.025", "H 1.711 -0.606 1.575", "H -0.128 -0.497 -2.342", "H 1.587 1.818 -0.679"], "the reactants' complex": ["C 3.044 0.445 1.259", "Si 1.413 0.212 0.435", "O 1.199 1.410 -0.666", "O 0.227 0.170 1.563", "O 1.322 -1.272 -0.326", "F -0.678 1.101 -2.559", "O -2.318 1.079 1.049", "O -2.322 -0.143 -1.392", "O -1.093 -2.457 -0.878", "H 3.867 0.334 0.535", "H 3.114 1.449 1.709", "H 3.185 -0.301 2.057", "H 0.520 1.310 -1.374", "H -0.681 0.497 1.363", "H 1.961 -1.463 -1.029", "H -1.435 0.534 -2.046", "H -2.980 0.793 1.699", "H -2.391 2.047 1.020", "H -2.412 0.300 -0.511", "H -1.922 -1.039 -1.194", "H -0.203 -2.103 -0.637", "H -1.416 -2.902 -0.080"], "saddle 1": ["C 1.312 0.123 2.523", "Si 1.147 0.245 0.676", "O 2.698 0.720 0.159", "O 0.237 1.523 0.075", "O 1.084 -1.147 -0.255", "F -0.889 -0.475 1.179", "O -2.133 1.707 -1.309", "O -2.486 -0.769 -0.527", "O -0.813 -2.243 -1.902", "H 1.265 -0.930 2.840", "H 2.275 0.538 2.858", "H 0.500 0.660 3.033", "H 3.177 1.325 0.742", "H 0.798 2.185 -0.359", "H -1.985 -1.361 -1.171", "H 1.932 -1.323 -0.693", "H -1.916 1.837 -2.245", "H -1.263 1.697 -0.838", "H -2.493 0.146 -0.946", "H -1.732 -0.639 0.325", "H -0.079 -1.863 -1.358", "H -0.635 -1.956 -2.811"], "intermediate 1": ["C 1.415 -2.315 1.153", "Si 0.828 -0.921 0.042", "O 1.772 0.488 -0.125", "O -0.598 -1.033 -0.914", "O -0.182 -0.133 1.266", "F 1.691 -1.618 -1.349", "O -1.833 1.188 -1.257", "O -2.451 1.199 1.208", "O 0.303 2.603 -1.079", "H 0.685 -3.142 1.100", "H 2.391 -2.717 0.844", "H 1.474 -2.006 2.208", "H 2.494 0.371 -0.761", "H -0.426 -1.471 -1.761", "H 0.307 0.079 2.073", "H -1.386 0.261 -1.203", "H -1.036 1.838 -1.269", "H -2.238 1.282 -0.312", "H -3.192 0.622 1.450", "H -1.618 0.648 1.329", "H 0.903 1.896 -0.724", "H 0.699 2.881 -1.920"], "saddle 2": ["C 0.262 -2.233 -1.969", "Si -0.026 -0.588 -1.114", "O -1.531 -0.158 -0.431", "O 0.416 -1.205 0.511", "O 1.240 0.548 -1.044", "F -0.578 0.165 -2.624", "O -0.329 -0.389 2.767", "O -1.349 1.496 1.666", "O 0.945 2.552 0.834", "H 1.105 -2.784 -1.522", "H 0.443 -2.126 -3.049", "H -0.635 -2.864 -1.841", "H -2.123 0.219 -1.098", "H 1.288 -1.624 0.535", "H 1.113 1.856 0.150", "H 1.312 1.056 -1.866", "H 0.438 -0.133 3.305", "H 0.040 -0.781 1.867", "H -1.554 0.964 0.843", "H -0.850 0.596 2.340", "H -0.553 2.043 1.396", "H 0.926 3.389 0.345"], "intermediate 2": ["C 0.466 0.122 2.886", "Si -0.350 -0.343 1.278", "O 0.153 -1.732 0.476", "O 1.136 0.577 0.339", "O -1.297 0.756 0.432", "F -1.715 -1.109 1.964", "O 0.561 -1.990 -2.252", "O 1.122 0.693 -2.253", "O -1.291 1.993 -2.030", "H 0.065 -0.471 3.721", "H 1.558 -0.014 2.854", "H 0.275 1.186 3.102", "H -0.367 -2.515 0.716", "H 2.018 0.265 0.596", "H -2.243 0.635 0.605", "H 1.141 0.627 -0.682", "H 0.390 -1.938 -1.281", "H -0.284 -2.257 -2.643", "H 0.894 -0.250 -2.435", "H 0.280 1.194 -2.366", "H -1.303 1.620 -1.117", "H -1.209 2.952 -1.912"], "intermediate 3": ["C -1.108 -0.852 2.149", "Si 0.611 -0.561 1.496", "O 1.617 0.573 2.190", "O 1.020 -1.160 -0.024", "O -0.179 1.008 0.457", "F 1.394 -1.824 2.310", "O 0.252 -0.367 -2.502", "O 1.397 1.955 -1.516", "O -2.115 0.360 -1.303", "H -1.147 -1.726 2.815", "H -1.460 0.029 2.709", "H -1.817 -1.016 1.322", "H 1.414 1.498 1.995", "H 1.527 -1.986 0.013", "H 0.441 1.435 -0.197", "H 0.565 -0.764 -1.649", "H -1.420 0.006 -1.905", "H 0.489 -0.996 -3.200", "H 1.075 2.781 -1.908", "H 1.076 1.241 -2.113", "H -0.980 0.773 -0.089", "H -2.650 -0.408 -1.052"], "saddle 3": ["C -0.203 -1.649 -1.543", "Si 1.205 -0.617 -0.925", "O 0.925 1.015 -0.689", "O 2.419 -1.307 -0.038", "O 0.117 -0.739 1.069", "F 2.122 -0.454 -2.308", "O -1.624 2.041 -0.365", "O -2.564 -0.221 0.843", "O 0.970 1.339 2.646", "H 0.033 -2.071 -2.532", "H -1.110 -1.032 -1.643", "H -0.433 -2.474 -0.854", "H 1.396 1.589 -1.313", "H 2.168 -1.587 0.854", "H 0.415 -0.009 1.666", "H -0.709 1.705 -0.515", "H -1.967 2.242 -1.249", "H -2.362 0.613 0.349", "H -0.865 -0.632 1.001", "H -2.998 -0.799 0.198", "H 1.643 1.098 3.302", "H 1.423 1.952 2.046"], "the products' complex": ["C -1.347 0.018 2.952", "Si -0.803 0.757 1.362", "O 0.825 0.828 1.305", "O -1.437 0.061 0.020", "O -0.541 -2.333 -0.634", "F -1.384 2.273 1.267", "O 1.829 1.013 -1.202", "O -0.614 1.309 -2.347", "O 2.023 -1.729 -1.321", "H -2.443 0.062 3.047", "H -1.037 -1.038 3.007", "H -0.899 0.553 3.805", "H 1.264 0.951 0.423", "H -1.134 -0.869 -0.209", "H 2.249 -2.007 -2.222", "H -0.506 -2.938 0.123", "H 2.038 -0.743 -1.344", "H 2.515 1.648 -1.457", "H -1.046 0.909 -1.558", "H 1.018 1.242 -1.727", "H -0.977 2.206 -2.406", "H 0.406 -2.171 -0.884"], "saddle 4": ["C -0.421 1.865 -0.663", "Si 0.672 0.749 0.374", "O 2.246 1.222 0.734", "O 0.161 -0.852 0.644", "O 0.095 1.219 1.965", "F 1.382 0.058 -1.221", "O -0.805 -0.842 3.378", "O -1.208 -2.174 -1.122", "O -0.068 -1.068 -2.934", "H 0.119 2.285 -1.525", "H -0.847 2.693 -0.076", "H -1.263 1.276 -1.064", "H 2.862 1.074 0.001", "H -0.201 -1.015 1.538", "H 0.319 2.120 2.234", "H 0.558 -0.535 -2.339", "H -0.121 -1.184 3.974", "H -0.465 0.037 3.070", "H -0.989 -3.120 -1.082", "H -0.691 -1.718 -0.372", "H -0.647 -0.430 -3.387", "H -0.690 -1.663 -2.126"]}, "run_times": ["search by a learned potential (OrbMol-v2) plus a model of solvation, 3 runs (11 to 22 atoms): 84 to 1,143 s each on 16 vCPUs (AMD EPYC).", "convergence of saddles, with the descents to their ends, by B3LYP-D4 in C-PCM water, in PySCF, 7 runs (22 atoms): 294 to 484 s each on 8 vCPUs (AMD EPYC, Intel Xeon).", "relaxation of the lowest candidates by B3LYP-D4 in C-PCM water, in PySCF, 5 runs (22 atoms): 218 to 278 s each on 8 vCPUs (AMD EPYC, Intel Xeon).", "vibrations by B3LYP-D4 in C-PCM water, in PySCF, 9 runs (22 atoms): 280 to 655 s each on 16 vCPUs (AMD EPYC, Intel Xeon).", "def2-TZVPD single points in PySCF, in four functionals in SMD water, and in ωB97M-V also in C-PCM and a vacuum, 15 runs (2 to 22 atoms): 11 to 523 s each on 4 vCPUs (AMD EPYC, Intel Xeon).", "relaxation of the lowest candidates by B3LYP-D4 in C-PCM water, in PySCF, 5 runs (2 to 11 atoms): 12 to 117 s each on 4 vCPUs (AMD EPYC).", "vibrations by B3LYP-D4 in C-PCM water, in PySCF, 5 runs (2 to 11 atoms): 7 to 157 s each on 4 vCPUs (AMD EPYC, Intel Xeon).", "search by a learned potential (OrbMol-v2) plus a model of solvation, 3 runs (2 to 10 atoms): 10 to 195 s each on 4 vCPUs (AMD EPYC)."]}